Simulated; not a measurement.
{"series": "Capture at the levels of Au_i in β-Si₃N₄", "what_changes": "the charge", "about": "These values are gathered from the members' own records, and the series may have further members that aren't given here. A pair of members is compared in the methods that have both. The methods disagree on it if two put it in opposite orders, each by more than any stated margin, and it's otherwise too close to tell if one is within that margin. Signs are counted likewise. A percentage is null where the mean size is within the margin. Agreement between methods doesn't show that they're right.", "quantities": [{"quantity": "the level above the valence band, in eV", "methods_and_checks": ["DFT, in supercells of 120 to 224 sites, with the screened hybrid HSE06, r²SCAN with 1/ε∞ of exact exchange (DD-r²SCAN), the middle-range hybrid HISS and plain r²SCAN. Each has its own band edges and its own curves, along the line between the two charges' minima. A small v is a vacancy. HSE06's levels passed their lab check, missing 55 measured ones, mostly in Si, Ge and GaN, by 0.13 eV on average (10% of the gap), while HISS's and r²SCAN's failed it. HSE06's differences within a host missed by 0.14 eV, nearly their own mean size, its only three in oxides were about 0.4 eV too shallow, and no gate oxide or silicon nitride was checked."], "members": [{"member": "(+1/0)", "HSE06": 3.3, "DD-r²SCAN": 3.87, "HISS": 3.94, "r²SCAN": 2.51}, {"member": "(0/-1)", "HSE06": 3.46, "DD-r²SCAN": 4.11, "HISS": 4.17, "r²SCAN": 2.71}, {"member": "(-2/-3)", "note": "-2 is never the stable charge.", "HSE06": 5.02, "DD-r²SCAN": 5.74, "HISS": 5.66, "r²SCAN": 4.46}], "agreement": {"margin": 0.03, "all methods": {"on_each_member's_sign": {"agree": 3, "disagree": 0}, "on_each_pair's_order": {"agree": 3, "disagree": 0}}, "DD-r²SCAN against HSE06": {"on_each_member's_sign": {"agree": 3, "disagree": 0}, "on_each_pair's_order": {"agree": 3, "disagree": 0}, "mean_difference": 0.647, "mean_absolute_difference_as_percent_of_the_mean_size": 16.5, "mean_absolute_difference_in_changes_between_members_as_percent_of_their_mean_size": 8.7}, "HISS against HSE06": {"on_each_member's_sign": {"agree": 3, "disagree": 0}, "on_each_pair's_order": {"agree": 3, "disagree": 0}, "mean_difference": 0.663, "mean_absolute_difference_as_percent_of_the_mean_size": 16.9, "mean_absolute_difference_in_changes_between_members_as_percent_of_their_mean_size": 4.1}, "r²SCAN against HSE06": {"on_each_member's_sign": {"agree": 3, "disagree": 0}, "on_each_pair's_order": {"agree": 3, "disagree": 0}, "mean_difference": -0.7, "mean_absolute_difference_as_percent_of_the_mean_size": 17.8, "mean_absolute_difference_in_changes_between_members_as_percent_of_their_mean_size": 13.4}}}, {"quantity": "the mean of the two charges' relaxation energies, in eV", "methods_and_checks": ["DFT, in supercells of 120 to 224 sites, with the screened hybrid HSE06, r²SCAN with 1/ε∞ of exact exchange (DD-r²SCAN), the middle-range hybrid HISS and plain r²SCAN. Each has its own band edges and its own curves, along the line between the two charges' minima. A small v is a vacancy. These missed their lab check: 20 in HSE06, mostly in GaN, were too large by 0.17 eV on average (53% of their mean), as an offset and not a factor, though changes within a host were good to 28%."], "members": [{"member": "(+1/0)", "DD-r²SCAN": 0.98, "HISS": 1.01, "r²SCAN": 0.92}, {"member": "(0/-1)", "HSE06": 0.85, "DD-r²SCAN": 0.88, "HISS": 0.9, "r²SCAN": 0.83}, {"member": "(-2/-3)", "note": "-2 is never the stable charge.", "HSE06": 1.04, "DD-r²SCAN": 1.13, "HISS": 1.15, "r²SCAN": 1.05}]}, {"quantity": "the classical barrier to capturing an electron, in eV, where the level is in the gap and the curves give one under 2.5", "methods_and_checks": ["DFT, in supercells of 120 to 224 sites, with the screened hybrid HSE06, r²SCAN with 1/ε∞ of exact exchange (DD-r²SCAN), the middle-range hybrid HISS and plain r²SCAN. Each has its own band edges and its own curves, along the line between the two charges' minima. A small v is a vacancy. These missed their lab check: half of 16 in HSE06 were 0.12 to 2.3 eV where the measured activation energy is under 0.09, so a high one doesn't show that the real capture is slow."], "members": [{"member": "(+1/0)", "note": "DD-r²SCAN's rests on an extended curve."}, {"member": "(0/-1)"}, {"member": "(-2/-3)", "note": "-2 is never the stable charge.", "HSE06": 0.03, "DD-r²SCAN": 0.0, "HISS": 0.01, "r²SCAN": 0.07}]}, {"quantity": "the classical barrier to capturing a hole, in eV, where the level is in the gap and the curves give one under 2.5", "methods_and_checks": ["DFT, in supercells of 120 to 224 sites, with the screened hybrid HSE06, r²SCAN with 1/ε∞ of exact exchange (DD-r²SCAN), the middle-range hybrid HISS and plain r²SCAN. Each has its own band edges and its own curves, along the line between the two charges' minima. A small v is a vacancy. These missed their lab check: half of 16 in HSE06 were 0.12 to 2.3 eV where the measured activation energy is under 0.09, so a high one doesn't show that the real capture is slow."], "members": [{"member": "(+1/0)"}, {"member": "(0/-1)"}, {"member": "(-2/-3)", "note": "-2 is never the stable charge. HSE06's is over 2.5."}]}]}